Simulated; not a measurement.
{"property": "capture of carriers at a defect's level", "host": "wurtzite AlN", "formula": "AlN", "space_group": "P6_3mc", "defect": "N on a site of Al", "symbol": "N_Al", "level": "(-3/-4)", "series": ["Capture at the levels of N_Al in wurtzite AlN", "Capture at the (-3/-4) level of N_Al in wurtzite AlN, alone and with a neighbouring defect", "Capture at the (-3/-4) level of defects on a site of Al in wurtzite AlN", "Capture at the (-3/-4) level of N on a cation's site, in several hosts"], "method": "Every value is calculated by DFT, and not measured, in our plane-wave PAW DFT code. Each is under its method's name: the screened hybrid HSE06; DD-r²SCAN, which is r²SCAN with a share of 1/ε∞ = 0.236 of unscreened exact exchange; the middle-range hybrid HISS; or plain r²SCAN, whose gap is too narrow. The cell has 160 sites, on r²SCAN's lattice, with one mean-value k-point and smooth cutoffs centred on 480 eV (HSE06 and HISS) and 510 eV (DD-r²SCAN and r²SCAN). Each charge's start came from a search of many sites, shapes and spins in r²SCAN and HSE06. HSE06 relaxed those starts. To find two states that a downhill path joins, one charge's structure is then given the other charge and relaxed. Each method relaxed both states at those spins, and followed each along the line through the minima, with closed shells kept unpolarised. Lower electronic states were searched for at both minima's structures, and not at the other points. The points take a looser SCF tolerance than the default, which moved a test's energy by under 0.2 meV. Where the carrier leaves its orbital on the defect, the difference of the two curves is extended as a straight line. Levels have Kumagai and Oba's correction (Phys. Rev. B 89, 195205), and count from that method's own band edges. The ions beyond the cell are added, as a second vibration that a point charge displaces, to the relaxation energies, Huang–Rhys factors, light, barriers and cross-sections. Cross-sections follow Alkauskas, Yan and Van de Walle (Phys. Rev. B 90, 075202), on each method's anharmonic curves. All take HSE06's electron–phonon coupling with the bands within 26 meV of the edge, uncorrected for the cell's charge, and a point charge's Sommerfeld factor at HSE06's harmonic mean mass. That analysis is by our own code. There is no spin–orbit coupling, dispersion term, vibrational entropy or narrowing of the gap by vibrations.", "lab_check": {"result": "This kind missed most of the marks that were set before it was compared with measurements. Only its levels passed. The figures are HSE06's, mostly for Si, Ge and GaN, and no gate oxide or silicon nitride was checked.", "levels": "Passed in HSE06 and DD-r²SCAN, and missed in the other two. 55 of 57 were found, and missed by 0.13 eV on average (10% of the gap), and by up to 0.67. DD-r²SCAN's missed by 0.13, HISS's by 0.18 and r²SCAN's by 0.28. Differences within a host missed by 0.14 eV, which is 90% of their mean size, though those over 0.2 eV had the right sign in 93% of pairs. The only three in oxides (Ga₂O₃ and ZnO) were all about 0.4 eV too shallow (34 to 71% of their depth). HSE06's gaps of GaN and AlN are 8% too narrow, and the other hybrids' 5 to 16% too wide. Oxides' gaps may be further off.", "relaxation_energies": "Missed. 20 were too large by 0.17 eV on average (53% of the measured mean), as an offset and not a factor, and the other hybrids' were larger still. In GaN about 0.07 eV of that comes from how the measured ones are defined. Changes within a host were good to 28%, and those over 0.1 eV had the right sign in 96% of pairs. Ten phonon energies were 37% too low, largely as they leave out the ions beyond the cell.", "light": "Missed. All 16 energies were too low, by 0.45 eV on average (17%; DD-r²SCAN's missed by 12% and HISS's by 11%) and by up to 1.3 in ZnO, though changes over 0.2 eV within a host all had the right sign. Ten widths in GaN were within 11% on average, but their order was unreliable.", "cross_sections": "Missed badly. 30 of 44 got a value. The 16 that release under three times their relaxation energy were off by a median factor of 10, and by up to 10⁵. The other 14 were off by a median factor of about 6,000, and by up to 10¹⁰ or more, nearly all too low, as were all 7 at attractive centres.", "barriers": "Missed. The cross-sections' own had a value for only 11, which missed by 0.02 eV on average, or as much as their size. Of the 16 classical barriers on the curves, 8 were under 0.1 eV, and the rest were 0.12 to 2.3 eV. So a high barrier or a small cross-section here doesn't show that the real capture is slow."}, "known_error": "A random sample, of 69 levels of 25 defects, was repeated in HSE06 in a cell about twice as large, at one k-point. In gaps over 2 eV the levels moved by 0.3% of the gap on average, the relaxation energies by 1.5% of their mean and the barriers by 5% of theirs. In narrower gaps those were 1.3%, 7% and 27%, the last mostly in a few cases. Cross-sections typically moved under twofold, but at worst by over 10⁵ (in Ge). By the later, fuller set of those repeats, about one in nine distances between the minima, and one in seven Huang–Rhys factors, moved by 10% or more. Searching 26 crossings in all coordinates changed their barriers by about 20% of their mean, and lowered 5 by over 0.1 eV. In a small cell, VASP's HSE06 repeated 172 sums of the two relaxation energies to 0.3% of their mean in the wider gaps, and to 0.5% in the narrower. In one more it ended in another electronic state, and was 55% higher. A barrier that rests on an extended curve is rough. Searching 47 defects again, with three times the random moves, found a state that was over 0.1 eV lower at 5 of their 154 stable charges (3%), all in oxides.", "definitions": "Q is the mass-weighted distance along the straight line from the higher charge's minimum (x = 0) to the lower's (x = 1). A charge's relaxation energy is its energy at the other's structure above its own minimum. Its phonon energy is from the cell's curvature along Q about that minimum, and its Huang–Rhys factor counts the phonons in its relaxation. A barrier on the curves is the least classical energy at which the two states meet, with the carrier at its band's edge. Tunnelling or a crossing off the line can make a real activation energy far lower, and a repulsive centre's field adds to it. Marcus's is (released − λ)²/4λ, for the mean relaxation energy λ, where the two are within twofold. A capture is inverted if it releases more than the final charge's relaxation energy. Light's energies are vertical ones, between the level and that band's edge. They're given where they lie in the gap and both charges keep the carrier on the defect, and don't show that it glows. A width is at half height, for a Gaussian. It takes one vibration along the line for all those in the cell, and so is narrower than they would give wherever soft and stiff ones both take part. A cross-section is for direct capture by many phonons alone, into one final structure, and is the coefficient over √(3kT/m), with the density-of-states mass. It leaves out capture through excited or hydrogen-like states, other vibrations, Auger capture and light, so a real one can be far larger. The carrier is taken to be in its band, though many oxides trap holes by themselves. A host's atom between the sites, with an empty site beside it, has sometimes just swung aside by about 1 Å, with its bonds whole. A small v is a vacancy.", "notes_with_values_in_HSE06_unless_they_name_another_method": ["Some of these results are doubtful; see the notes after them."], "band_gap_eV": {"HSE06": 5.59, "DD-r²SCAN": 6.65, "HISS": 6.62, "r²SCAN": 4.91}, "level_above_valence_band_eV": {"HSE06": 5.1, "DD-r²SCAN": 5.66, "HISS": 5.59, "r²SCAN": 4.56}, "distance_between_the_minima_u½Å": {"HSE06": 4.91, "DD-r²SCAN": 4.96, "HISS": 5.01, "r²SCAN": 4.86}, "longest_move_of_an_atom_Å": {"HSE06": 0.83, "DD-r²SCAN": 0.84, "HISS": 0.85, "r²SCAN": 0.82}, "part_of_each_relaxation_energy_from_ions_beyond_the_cell_eV": 0.2, "states": [{"charge": -3, "net_spin_μB": 1, "structure_in_HSE06": "One N lies between the sites, with 1 N at 1.39 Å and 2 Al at 1.87 to 1.98 Å. A 4-fold site of Al is empty, 1.41 Å from the N. Of the host's other atoms, these have drawn together: Al–N from 3.08 to 2.04 Å.", "relaxation_energy_eV": {"HSE06": 1.57, "DD-r²SCAN": 1.68, "HISS": 1.75, "r²SCAN": 1.44}, "phonon_energy_meV": {"HSE06": 46, "DD-r²SCAN": 47, "HISS": 47, "r²SCAN": 46}, "Huang_Rhys_factor": {"HSE06": 32.0, "DD-r²SCAN": 33.0, "HISS": 35.0, "r²SCAN": 29.0}}, {"charge": -4, "net_spin_μB": 0, "structure_in_HSE06": "One N lies between the sites, with 1 N at 1.52 Å and 3 Al at 1.90 to 1.94 Å. A 4-fold site of Al is empty, 1.37 Å from the N. Of the host's other atoms, these have drawn together: Al–N from 3.08 to 2.01 Å and Al–Al from 3.11 to 2.58 Å. Of the host's other atoms, these have drawn apart: N–Al from 1.89 to 2.92 Å.", "relaxation_energy_eV": {"HSE06": 1.19, "DD-r²SCAN": 1.26, "HISS": 1.33, "r²SCAN": 1.11}, "phonon_energy_meV": {"HSE06": 50, "DD-r²SCAN": 51, "HISS": 52, "r²SCAN": 50}, "Huang_Rhys_factor": {"HSE06": 22.0, "DD-r²SCAN": 22.0, "HISS": 24.0, "r²SCAN": 20.0}}], "electron_capture": {"reaction": "N_Al(-3) + e⁻ → N_Al(-4)", "centre": "repulsive", "energy_released_eV": {"HSE06": 0.5, "DD-r²SCAN": 0.98, "HISS": 1.02, "r²SCAN": 0.35}, "barrier_on_the_curves_eV": {"DD-r²SCAN": 0.05, "HISS": 0.06}, "Marcus's_barrier_eV": {"HSE06": 0.14, "DD-r²SCAN": 0.04, "HISS": 0.04, "r²SCAN": 0.17}, "absorbed_light_that_frees_the_carrier_eV": {"HSE06": 2.07, "DD-r²SCAN": 2.66, "HISS": 2.77, "r²SCAN": 1.79}, "doubts_on_the_cross_section": "The coupling along the line is very weak, as it is where symmetry forbids it, so other vibrations, or a band just past the edge, may carry the capture. A point charge overstates the repulsion of so heavy or weakly screened a carrier.", "direct_multiphonon_cross_section_at_300_K_cm²": {"HSE06": "under 1e-24", "DD-r²SCAN": 2.3e-22, "HISS": 1.6e-22, "r²SCAN": "under 1e-24"}, "in_HSE06": {"coupling_eV_per_u½Å": 0.0022, "coupling_taken_at": "N_Al(-4)", "Sommerfeld_factor_at_300_K": 3.2e-06}}, "hole_capture": {"reaction": "N_Al(-4) + h⁺ → N_Al(-3)", "centre": "attractive", "energy_released_eV": {"HSE06": 5.1, "DD-r²SCAN": 5.66, "HISS": 5.59, "r²SCAN": 4.56}, "barrier_rests_on_an_extended_curve_in": "HSE06, DD-r²SCAN, HISS and r²SCAN", "barrier_on_the_curves_eV": {"HSE06": "over 2.5", "DD-r²SCAN": "over 2.5", "HISS": "over 2.5", "r²SCAN": "over 2.5"}, "Marcus's_barrier_eV": {"HSE06": "over 2.5", "DD-r²SCAN": "over 2.5", "HISS": "over 2.5", "r²SCAN": 2.11}, "emitted_light_eV": {"HSE06": 3.53, "DD-r²SCAN": 3.99, "HISS": 3.85, "r²SCAN": 3.11}, "its_width_at_0_K_eV": {"HSE06": 0.44, "DD-r²SCAN": 0.45, "HISS": 0.47, "r²SCAN": 0.42}, "doubts_on_the_cross_section": "In HSE06 the capture releases over three times its relaxation energy, where one vibration gives far too little, and other routes usually take over. An attractive centre often captures much faster through its hydrogen-like states.", "direct_multiphonon_cross_section_at_300_K_cm²": {"HSE06": "under 1e-24", "DD-r²SCAN": "under 1e-24", "HISS": "under 1e-24", "r²SCAN": "under 1e-24"}, "in_HSE06": {"coupling_eV_per_u½Å": 0.0059, "coupling_taken_at": "N_Al(-3)", "Sommerfeld_factor_at_300_K": 63.0}}, "agreement_between_methods": {"the_level_lies": {"in the gap's upper half": "HSE06, DD-r²SCAN, HISS and r²SCAN"}, "the_lower_barrier_on_the_curves_is": {"the electron's": "HSE06, DD-r²SCAN, HISS and r²SCAN"}, "the_electron's_capture_is": {"not inverted": "HSE06, DD-r²SCAN, HISS and r²SCAN"}, "the_hole's_capture_is": {"inverted": "HSE06, DD-r²SCAN, HISS and r²SCAN"}, "range_of_λ_among_the_hybrids_as_percent_of_its_mean": 11}, "atoms_in_HSE06": {"orbital_that_takes_the_carrier": "By Löwdin's projections at x = 0.43 and one k-point, which can make like atoms differ, it has 60% on N1 (mostly p) and 17% on N2 (mostly p), and 1% on the half of the atoms that is furthest from the defect.", "bonds_and_near_distances_that_change_most_Å_from_-3_to_-4": ["Al3–N1 2.982 → 1.930", "N7–Al3 1.957 → 2.923", "Al3–Al1 3.004 → 2.580", "N2–Al1 2.036 → 1.906", "N2–N1 1.393 → 1.517", "Al2–N6 2.116 → 2.201"], "columns": "atom | place at x = 0, in Å from the defect's middle | move to x = 1, in Å | moments at x = 0 and 1, in μB | Bader charges likewise", "nearest_atoms": ["N1 | -0.47 -0.49 0.18 | 0.21 -0.10 0.04 | 0.57 0.00 | -1.01 -1.56", "N2 | -1.34 -0.40 -0.90 | 0.06 -0.11 0.02 | 0.21 0.00 | -1.55 -1.76", "Al1 | -1.02 -2.26 -0.12 | -0.14 0.02 0.03 | 0.03 0.00 | 2.49 2.49", "Al2 | -1.01 -0.39 2.08 | 0.06 -0.04 -0.05 | 0.02 0.00 | 2.50 2.50", "N3 | 0.46 2.48 -0.81 | 0.01 0.00 -0.01 | 0.00 0.00 | -2.41 -2.41", "N4 | 2.23 -0.51 -0.85 | 0.12 0.01 -0.10 | 0.02 0.00 | -2.40 -2.42", "N5 | -1.11 -2.32 1.79 | -0.05 -0.05 0.05 | 0.04 0.00 | -2.46 -2.48", "Al3 | 1.99 -2.15 -0.18 | -0.63 0.52 0.14 | 0.00 0.00 | 2.48 2.48", "N6 | -1.16 -0.45 4.19 | 0.01 -0.01 0.03 | 0.00 0.00 | -2.46 -2.46", "N7 | 3.58 -3.13 -0.75 | 0.12 -0.07 -0.04 | 0.00 0.00 | -2.49 -2.43"]}, "curves_in_HSE06": {"columns": "x | Q in u½Å | the cell's energy in eV above its own minimum, of N_Al(-3) | of N_Al(-4). Brackets mark a point that the curve leaves out, as one charge's electrons are changing their state there or before it, and a dash one that wasn't obtained.", "points": ["-0.47 | -2.30 | 2.672 | 4.300", "-0.38 | -1.85 | 1.457 | 2.978", "-0.27 | -1.33 | 0.637 | 2.027", "-0.19 | -0.93 | 0.268 | 1.547", "0.00 | 0.00 | 0.000 | 0.989", "0.14 | 0.70 | 0.091 | 0.825", "0.29 | 1.40 | 0.288 | 0.733", "0.43 | 2.10 | 0.509 | 0.634", "0.57 | 2.80 | 0.711 | 0.487", "0.71 | 3.50 | 0.889 | 0.293", "0.86 | 4.20 | 1.080 | 0.098", "1.00 | 4.91 | 1.373 | 0.000", "1.18 | 5.81 | 2.143 | 0.313", "1.25 | 6.11 | 2.569 | 0.628", "1.34 | 6.57 | (3.502) | 1.457", "1.42 | 6.98 | – | 2.674"]}, "host_crystal": {"primitive_cell_Å": ["3.1071 0.0000 0.0000", "-1.5536 2.6908 0.0000", "0.0000 0.0000 4.9789"], "supercell_matrix": [[-4, 0, 0], [1, -2, 2], [2, 5, 0]], "nearest_image_Å": 12.4, "means_over_directions_in_r²SCAN": {"optical_permittivity": 4.24, "static_permittivity": 8.23, "mean_longitudinal_optical_phonon_meV": 113}, "masses_of_one_band_and_valley_in_HSE06": {"electron": {"density_of_states": 0.3, "harmonic_mean": 0.3}, "hole": {"density_of_states": 1.6, "harmonic_mean": 0.64}}}, "notes_on_the_results": {"notes_with_values_in_HSE06_unless_they_name_another_method": ["This N_Al(-3) lies 0.03 eV above the lowest that was found at that charge. The level between the two charges' lowest states is at 5.13 eV from the valence band's edge.", "In HSE06, DD-r²SCAN, HISS and r²SCAN the charge correction of N_Al(-4) is large or fits poorly, so the level is less sure.", "In HSE06, DD-r²SCAN, HISS and r²SCAN an atom moves by over 0.6 Å, so one straight vibration describes the change only roughly."]}, "run_times": ["HSE06 relaxation and search for lower electronic states in our DFT code, 3 runs (160 atoms): 15 to 19 s each on one H200.", "HSE06 in our DFT code: both charges' relaxations, the points of both curves, and the searches for lower electronic states (160 atoms): 113 s on one H200.", "HSE06 relaxation of the perfect supercell, and band edges in the primitive cell, in our DFT code (160 atoms): 16 s on one H200.", "HSE06 electron–phonon couplings with the band edges in our DFT code (160 atoms): 74 s on one H200.", "DD-r²SCAN in our DFT code: both charges' relaxations, the points of both curves, and the searches for lower electronic states (160 atoms): 139 s on one H200.", "DD-r²SCAN relaxation of the perfect supercell, and band edges in the primitive cell, in our DFT code (160 atoms): 17 s on one H200.", "HISS in our DFT code: both charges' relaxations, the points of both curves, and the searches for lower electronic states (160 atoms): 161 s on one H200.", "HISS relaxation of the perfect supercell, and band edges in the primitive cell, in our DFT code (160 atoms): 34 s on one H200.", "r²SCAN in our DFT code: both charges' relaxations, the points of both curves, and the searches for lower electronic states (160 atoms): 297 s on 32 vCPUs (AMD EPYC).", "r²SCAN relaxation of the perfect supercell, and band edges in the primitive cell, in our DFT code (160 atoms): 12 s on one H200."]}